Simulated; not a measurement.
{"formula": "MnSc3O7", "space_group": "P2_1", "property": "refractive index and optical absorption", "method": {"name": "r²SCAN+U by independent particles, moved to HSE06's gap, without excitons, local fields, phonons or spin–orbit coupling", "program": "dft", "known_error": "We have no test on magnets, and in our tests on 54 other crystals with direct gaps over 1.2 eV, it missed the refractive index measured below the gap by 3% on average."}, "notes": ["The onsets share the error of HSE06's gap. In our tests on 44 magnetic insulators of 3d metals, HSE06 missed the measured gap, mostly an edge of absorption, by 0.7 eV on average, and was usually too wide.", "The remaining notes are on the crystal's structure and ground state.", "In our tests on oxides, the gap in r²SCAN with a U missed measured ones by 0.5 eV on average, and was about as often too wide as too narrow.", "r²SCAN+U can choose the wrong magnetic order, or give one to a crystal that really has none."], "caution": "Some of these results are doubtful; see the notes after them.", "values": {"refractive_index_at_long_wavelengths": 2.53, "electronic_permittivity": 6.42, "refractive_index_at_589_nm": 2.98, "refractive_index_at_589_nm_by_polarisation": {"at 31° from c": 2.48, "along b": 2.8, "at 51° from a": 3.58}, "birefringence_at_long_wavelengths": 0.522, "birefringence_at_589_nm": 1.1, "abbe_number": null, "onset_of_direct_absorption_at_1_per_μm_eV": 1.81, "onset_above_band_gap_eV": 0.07, "onset_of_direct_absorption_at_10_per_μm_eV": 1.9, "direct_absorption_at_589_nm_per_μm": 16, "efficiency_of_an_ideal_solar_cell_0.5_μm_thick_by_direct_absorption_percent": 25.9}, "structure": {"cell": {"a": 5.952, "b": 6.881, "c": 6.101, "beta": 110.21}, "sites": [["Mn", "2a", 0.0017, 0, 0.4949], ["Sc", "2a", 0.0029, 0.2623, 0.9621], ["Sc", "2a", 0.4576, 0.7422, 0.5143], ["Sc", "2a", 0.4694, 0.0131, 0.9521], ["O", "2a", 0.0751, 0.7507, 0.4231], ["O", "2a", 0.0813, 0.9719, 0.8251], ["O", "2a", 0.0973, 0.542, 0.8365], ["O", "2a", 0.3127, 0.4504, 0.5408], ["O", "2a", 0.3323, 0.0326, 0.5782], ["O", "2a", 0.3745, 0.2487, 0.1307], ["O", "2a", 0.3832, 0.7866, 0.1568]], "relaxed_in": "r²SCAN+U (U = 1.7 eV on Mn)", "starting_structure": "a calculated one from the Alexandria database"}, "ground_state": {"method": "r²SCAN+U", "program": "dft", "energy_above_hull_meV_per_atom": 97, "magnetic_order": "antiferromagnetic"}, "notes_on_the_results": {"notes": ["Every transition is moved up by 1.10 eV, which makes the least direct gap 1.78 eV, as in HSE06. The band gap in HSE06 is 1.74 eV, and without phonons nothing is absorbed between the two.", "The transition across r²SCAN+U's least direct gap is forbidden or nearly so: its Kane energy 2|p|²/m is under 0.01 eV. No transition at that point up to 3.0 eV higher has a mean Kane energy of 1 eV.", "The polarisations' onsets lie close together: their spread, from where one reaches 1 per μm to where all do, is 0.04 eV.", "Up to 9 eV, the mean ε₂, smoothed by 0.1 eV, has peaks of 6.4 at 2.5 eV and 4.0 at 5.1 eV.", "Light of 589 nm lies above the direct gap, so the index there is the real part of a complex one, which we haven't tested and which can change fast with the wavelength. The mean index doesn't rise from 656 nm to 486, where it is 3.46 and 2.33, so it has no Abbe number.", "Sunlight (AM1.5G) offers 21.2 mA/cm² above the band gap of 1.74 eV, of which a film 500 nm thick on a mirror, with no reflection at its front, absorbs 19.5. With only the radiative loss of a perfect absorber with that gap, a film's efficiency would be 25.9%. That is as uncertain as the absorption near the edge.", "The shift exceeds the gap that it corrects, so the strength of the absorption near the edge is uncertain. Where that absorption is strong, the index is uncertain too, even at long wavelengths. In a magnet one shift for all transitions is crude, and those within an ion's own shell, which colour many such crystals, are missing.", "The remaining notes are on the crystal's structure and ground state.", "The crystal's relaxation began in space group C222_1 with 22 atoms in the primitive cell, and didn't keep that symmetry.", "Against the structure on which the magnetic orders were first compared, the lowest one's relaxation strains the crystal by up to 1.8% and shifts atoms by up to 0.26 Å."]}, "run_times": {"this_property": ["HSE06 single point with band energies (44 atoms, 16 k-points, bands at 5 k-points, spin-polarised): 87 s on 32 vCPUs (AMD EPYC).", "r²SCAN+U single point with independent-particle optics (44 atoms, 90 k-points, 45-point k-mesh for the optics, 371 bands, k·p interpolation between the k-points, spin-polarised): 3.2 min on 16 vCPUs (AMD EPYC).", "r²SCAN+U single point with independent-particle optics (44 atoms, 90 k-points, 1 k-point for the optics, 134 empty bands, spin-polarised): 3.8 min on 16 vCPUs (AMD EPYC).", "Together these used 2.6 vCPU-hours."]}}